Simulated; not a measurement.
{"formula": "Cs2NaVS4", "space_group": "P2_1/m", "property": "spin–orbit splittings at the band edges", "method": {"name": "r²SCAN with spin–orbit coupling", "program": "dft", "known_error": "In our tests on 11 semiconductors with no atom heavier than tellurium, r²SCAN's split-off energies were typically 5% under the measured ones (in Carrier and Wei, arXiv:cond-mat/0403409), while its gaps are usually too narrow, and its spin splittings have had only one test against measurement (Sakano et al., arXiv:1205.3005)."}, "notes": ["The bands, and so the gap, were made self-consistent with spin–orbit coupling, with no atom moved.", "The crystal has an inversion, which with time reversal keeps every level twofold, so no band's spins are split.", "Coordinates of k are in the reciprocal axes of the conventional cell.", "The remaining notes are on the crystal's structure and ground state.", "The gap in r²SCAN+rVV10 is typically 20 to 30% too narrow, by our tests."], "structure": {"cell": {"a": 7.009, "b": 7.125, "c": 9.632, "beta": 90.25}, "sites": [["Cs", "2e", 0.1117, 0.25, 0.1669], ["Cs", "2e", 0.6964, 0.25, 0.5074], ["Na", "2e", 0.5971, 0.25, 0.9664], ["V", "2e", 0.2155, 0.25, 0.7428], ["S", "2e", 0.196, 0.25, 0.5222], ["S", "2e", 0.9325, 0.25, 0.8262], ["S", "4f", 0.3683, 0.0038, 0.811]], "relaxed_in": "r²SCAN+rVV10", "starting_structure": "a guess, made by putting other elements into another crystal's structure, and relaxing or resizing it with learned potentials"}, "values": {"r²SCAN_gap_without_the_coupling_eV": 1.9, "r²SCAN_gap_with_the_coupling_eV": 1.9, "valence_top_at": "near k = (0.42, 0, −0.42)", "conduction_bottom_at": "zone-boundary point k = (0.5, 0.5, 0)", "valence_spin_splitting_meV": 0, "valence_spin_splitting_coefficient_α_eV_Å": 0, "conduction_spin_splitting_meV": 0, "conduction_spin_splitting_coefficient_α_eV_Å": 0}, "ground_state": {"method": "r²SCAN+rVV10", "program": "dft", "energy_above_hull_meV_per_atom": 0, "magnetic_order": "none"}, "notes_on_the_results": {"notes": ["Without the coupling, neither edge is a threefold level that lies clear of the other bands, so no split-off energy is given."]}, "run_times": {"this_property": ["r²SCAN single point (16 atoms, 24 k-points): 8 s on 4 vCPUs (AMD EPYC).", "r²SCAN single point (16 atoms, 96 k-points): 13 s on 16 vCPUs (Intel Xeon).", "r²SCAN single point with band energies, 2 runs (16 atoms, 24 k-points): 10 s (bands at 59 k-points) and 17 s (bands at 70 k-points) on 16 vCPUs (Intel Xeon).", "r²SCAN single point with band energies (16 atoms, 24 k-points, bands at 10 k-points): 9 s on 4 vCPUs (AMD EPYC).", "r²SCAN+SOC single point with band energies (16 atoms, 24 k-points, with a search for the band edges over many further k-points): 27 s on 16 vCPUs (Intel Xeon).", "Together these used 19 vCPU-minutes."]}}